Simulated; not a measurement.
{"formula": "C9H12N2O3S", "space_group": "P-1", "property": "effective masses", "method": {"name": "r²SCAN+rVV10 without spin–orbit coupling or phonons, as the bare bands' conductivity masses, averaged over each edge's carriers at 300 K", "program": "The DFT code and BoltzTraP2 26.3.1"}, "notes": ["A carrier's mass is the harmonic mean over directions.", "The distance to the next band is the least at one k-point, among the states within 0.1 eV of the edge.", "A density-of-states mass gives the effective density of states at 300 K, and can lie under the conductivity mass where a band isn't parabolic.", "Values are capped at 50 mₑ. A heavier mass is only rough, and the interpolation's noise can make it far too light.", "Coordinates of k are in the reciprocal axes of the conventional cell.", "The remaining notes are on the crystal's structure and ground state.", "In a crystal of molecules, the gap in r²SCAN+rVV10 was typically 35 to 45% narrower than by G₀W₀ in our tests."], "values": {"electron_mass_mₑ": 7.6, "electron_masses_by_direction_mₑ": {"at 6° from b": 3.7, "at 11° from the normal to the bc plane": 11, "at 7° from the normal to the ab plane": 28}, "electron_density_of_states_mass_mₑ": 5.8, "effective_density_of_conduction_states_at_300_K_per_cm3": 3.5e+20, "conduction_bottom_at": "zone-boundary point k = (0.5, 0, −0.5)", "distance_to_the_next_conduction_band_eV": 0.15, "hole_mass_mₑ": 12, "hole_masses_by_direction_mₑ": {"at 2° from b": 4.3, "at 2° from the normal to the bc plane": 49, "along c": "over 50"}, "hole_density_of_states_mass_mₑ": 12, "effective_density_of_valence_states_at_300_K_per_cm3": 1e+21, "valence_top_at": "near k = (0.17, 0.04, −0.08)", "distance_to_the_next_valence_band_eV": 0.06}, "structure": {"cell": {"a": 5.213, "b": 8.222, "c": 11.999, "alpha": 90.94, "beta": 92.58, "gamma": 96.83}, "sites": [["C", "2i", 0.0521, 0.2091, 0.4308], ["C", "2i", 0.0658, 0.6934, 0.3914], ["C", "2i", 0.1034, 0.702, 0.5066], ["C", "2i", 0.1259, 0.2231, 0.6598], ["C", "2i", 0.1618, 0.2256, 0.7767], ["C", "2i", 0.2244, 0.597, 0.3212], ["C", "2i", 0.2791, 0.659, 0.9577], ["C", "2i", 0.2869, 0.1315, 0.596], ["C", "2i", 0.4014, 0.0935, 0.1268], ["H", "2i", 0.1295, 0.758, 0.7082], ["H", "2i", 0.099, 0.503, 0.2728], ["H", "2i", 0.1274, 0.7381, 0.9434], ["H", "2i", 0.2, 0.5302, 0.9513], ["H", "2i", 0.2513, 0.6415, 0.5492], ["H", "2i", 0.2734, 0.0529, 0.1925], ["H", "2i", 0.327, 0.6767, 0.2615], ["H", "2i", 0.3549, 0.0658, 0.4336], ["H", "2i", 0.3655, 0.538, 0.3708], ["H", "2i", 0.3012, 0.0769, 0.0449], ["H", "2i", 0.3798, 0.6867, 0.0387], ["H", "2i", 0.4259, 0.9694, 0.8679], ["O", "2i", 0.0294, 0.1902, 0.322], ["O", "2i", 0.3531, 0.6676, 0.7418], ["O", "2i", 0.4572, 0.0528, 0.6363], ["N", "2i", 0.1869, 0.2294, 0.8734], ["N", "2i", 0.2415, 0.134, 0.4814], ["S", "2i", 0.5105, 0.691, 0.8519]], "relaxed_in": "r²SCAN+rVV10", "starting_structure": "a measured one from the Crystallography Open Database"}, "ground_state": {"method": "r²SCAN+rVV10", "program": "dft", "energy_above_hull_meV_per_atom": 201, "magnetic_order": "none"}, "notes_on_the_results": {"notes": ["Holes, whose edge lies at a point near k = (0.17, 0.04, −0.08): 4.27 mₑ at 2° from b, 49.4 at 2° from the normal to the bc plane and 310 along c, with a harmonic mean of 11.6. Their density-of-states mass, with all bands and valleys, is 11.9 mₑ. At the edge's own wavevector, the next band lies 0.33 eV lower. Among the states within 0.1 eV of the edge, that vertical distance falls to about 0.06 eV.", "The remaining notes are on the crystal's structure and ground state.", "Its volume ends 6% smaller than in the measured structure from which it began. The calculation leaves out thermal and zero-point expansion."], "on_the_method": {"known_error": "We have no test on crystals of molecules or on bands as narrow as its electrons' and holes', whose masses depend strongly on the functional, and whose real carriers often hop as small polarons."}}, "run_times": {"this_property": ["r²SCAN+rVV10 single point with band energies, 6 runs (54 atoms, 24 k-points): from 8 s (bands at 1 k-point) to 35 s (bands at 320 k-points) on 16 vCPUs, summing to 2.4 min.", "BoltzTraP2, band interpolation and Boltzmann transport (54 atoms, 4 bands, 358 irreducible k-points): 3 s on 4 vCPUs (Intel Xeon).", "Together these used 38 vCPU-minutes."]}}